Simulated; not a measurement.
{"formula": "C13H16O3", "space_group": "P2_1", "property": "refractive index and optical absorption", "method": {"name": "r²SCAN+rVV10 by independent particles, moved to HSE06's gap, without excitons, local fields, phonons or spin–orbit coupling", "program": "dft", "known_error": "In our tests on three crystals of molecules or rare-gas atoms the refractive index was 6 to 9% too high, partly because their relaxed cells are denser than the measured ones."}, "notes": ["Local fields, which are strong in a molecule or a molecular ion, would lower the index most along its bonds, and can halve the birefringence, though they hardly changed a carbonate's.", "The onsets rest on HSE06's gap, which is too narrow in such crystals, and leave out excitons, which lower a real edge and so take back much of that error, or reverse it. In our two tests, that gap lay 0.3 and 0.4 eV above the measured edge of absorption.", "Coordinates of k are in the reciprocal axes of the conventional cell.", "The remaining notes are on the crystal's structure and ground state.", "In a crystal of molecules, the gap in r²SCAN+rVV10 was typically 35 to 45% narrower than by G₀W₀ in our tests."], "structure": {"cell": {"a": 8.067, "b": 6.196, "c": 10.927, "beta": 97.07}, "sites": [["C", "2a", 0.0351, 0.0043, 0.4463], ["C", "2a", 0.1188, 0.1884, 0.2589], ["C", "2a", 0.1686, 0.0263, 0.3611], ["C", "2a", 0.1896, 0.8677, 0.9802], ["C", "2a", 0.192, 0.8014, 0.3064], ["C", "2a", 0.2234, 1, 0.8834], ["C", "2a", 0.2641, 0.6655, 0.9963], ["C", "2a", 0.2852, 0.9737, 0.5704], ["C", "2a", 0.3241, 0.0856, 0.4519], ["C", "2a", 0.3302, 0.9314, 0.8002], ["C", "2a", 0.3626, 0.0686, 0.6918], ["C", "2a", 0.3734, 0.5965, 0.915], ["C", "2a", 0.405, 0.7285, 0.8178], ["H", "2a", 0.0011, 0.1387, 0.2065], ["H", "2a", 0.0753, 0.7458, 0.2549], ["H", "2a", 0.1011, 0.3491, 0.2951], ["H", "2a", 0.104, 0.9229, 0.0427], ["H", "2a", 0.1661, 0.1586, 0.8721], ["H", "2a", 0.2147, 0.1957, 0.1965], ["H", "2a", 0.2316, 0.6811, 0.3769], ["H", "2a", 0.238, 0.5619, 0.0717], ["H", "2a", 0.2593, 0.3765, 0.5009], ["H", "2a", 0.2869, 0.8119, 0.2435], ["H", "2a", 0.3164, 0.8024, 0.5667], ["H", "2a", 0.3171, 0.233, 0.7014], ["H", "2a", 0.4375, 0.0158, 0.4237], ["H", "2a", 0.4341, 0.4404, 0.9282], ["H", "2a", 0.489, 0.6739, 0.7538], ["H", "2a", 0.4968, 0.0764, 0.6857], ["O", "2a", 0.1153, 0.4992, 0.583], ["O", "2a", 0.1021, 0.9834, 0.5635], ["O", "2a", 0.3522, 0.309, 0.465]], "relaxed_in": "r²SCAN+rVV10", "starting_structure": "a measured one from the Crystallography Open Database"}, "values": {"refractive_index_at_long_wavelengths": 1.68, "electronic_permittivity": 2.81, "refractive_index_at_589_nm": 1.7, "refractive_index_at_589_nm_by_polarisation": {"at 40° from a": 1.64, "along b": 1.7, "at 33° from c": 1.76}, "birefringence_at_long_wavelengths": 0.11, "birefringence_at_589_nm": 0.124, "abbe_number": 35, "onset_of_direct_absorption_at_1_per_μm_eV": 5.5, "onset_above_band_gap_eV": 0.0, "onset_of_direct_absorption_at_10_per_μm_eV": 5.66, "direct_absorption_at_589_nm_per_μm": 0, "efficiency_of_an_ideal_solar_cell_0.5_μm_thick_by_direct_absorption_percent": 0.0}, "ground_state": {"method": "r²SCAN+rVV10", "program": "dft", "energy_above_hull_meV_per_atom": 141, "magnetic_order": "none"}, "notes_on_the_results": {"notes": ["Every transition is moved up by 0.82 eV, which makes the least direct gap 5.50 eV, as in HSE06. That is also its band gap.", "The transition across r²SCAN+rVV10's least direct gap, at the zone-boundary point k = (0.5, 0, −0.5), is weak: its Kane energy 2|p|²/m is 0.80 eV, as a mean over polarisations. The first transition at that point whose mean Kane energy is 1 eV or more lies 0.59 eV higher.", "Some polarisation reaches 1 per μm at 5.50 eV, and at 5.65 eV all of them do, a spread of 0.16 eV. The first polarisation lies along b and the last along a, 90° apart.", "Up to 12 eV, the mean ε₂, smoothed by 0.1 eV, has peaks of 6.3 at 6.1 eV and 0.88 at 8.2 eV.", "The remaining notes are on the crystal's structure and ground state.", "Its volume ends 6% smaller than in the measured structure from which it began. The calculation leaves out thermal and zero-point expansion."]}, "run_times": {"this_property": ["HSE06 single point with band energies (64 atoms, 12 k-points, bands at 6 k-points): 32 s on 16 vCPUs (AMD EPYC).", "r²SCAN+rVV10 single point with independent-particle optics (64 atoms, 36 k-points, 18-point k-mesh for the optics, 227 bands, k·p interpolation between the k-points): 39 s on 16 vCPUs (AMD EPYC).", "r²SCAN+rVV10 single point with independent-particle optics (64 atoms, 36 k-points, 1 k-point for the optics, 98 empty bands): 37 s on 16 vCPUs (AMD EPYC).", "Together these used 29 vCPU-minutes."]}}